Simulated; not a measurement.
{"formula": "Mg3Pd7P4", "space_group": "C2/m", "property": "relaxed structure and formation energy", "method": {"name": "r²SCAN", "program": "dft", "known_error": "On compounds other than oxides and halides in our tests, it missed measured formation enthalpies by 0.06 eV per atom and volumes by 1.6% on average. Its competing phases and elements may have used any of our builds. Put on one zero, their energies agreed within 0.13 meV per atom in nine of ten, but about one magnetic run in fifty ended in another state."}, "notes": ["A learned potential took the relaxation's first steps, and DFT finished it. No distortion of lower symmetry was looked for, except any that an order of spins or orbitals brings, so the crystal may be unstable against one.", "The hull is built from a list of measured and predicted phases of these elements, in the same method. Most of those were relaxed by a learned potential and then loosely by DFT, which in a few left the potential's cell as it was.", "In our tests the cohesive energies of 22 transition metals missed by 0.4 eV per atom on average, and a compound carries its elements' errors in proportion.", "The states at the Fermi level are averaged over about 0.1 eV.", "A label such as Mg1 counts that element's sites, in the structure's order.", "The formation energy is relative to hcp Mg, fcc Pd (ferromagnetic in r²SCAN, unlike the real metal; the moments lower that metal by about 10 meV per Pd atom) and black P (measured enthalpies usually start from red P or else from white P, which lies higher).", "Our list of phases has no other structure of this formula, so none was compared."], "values": {"formation_energy_eV_per_atom": -0.597, "energy_above_hull_meV_per_atom": 64, "cohesive_energy_eV_per_atom": 3.98, "band_gap_eV": 0.0, "states_at_fermi_level_per_eV_per_atom": 0.42, "unenhanced_sommerfeld_coefficient_mJ_per_K2_per_mol_of_atoms": 1.0, "density_g_per_cm3": 7.16, "volume_Å3_per_atom": 15.61, "magnetic_order": "none", "dimensions_of_bonding": 3, "is_polar": false, "nearest_neighbours_Å": {"Pd–P": 2.31, "Mg–Pd": 2.81, "Mg–P": 2.82}, "neighbours": {"Mg1": "6 P (2 at 2.82 and 4 at 3.02 Å) and 6 Pd (4 at 3.05 and 2 at 3.06 Å) [MgP₆ octahedron, angles 82 to 98°]", "Mg2": "10 Pd at 2.81 to 3.09 Å and 4 P (2 at 2.86 and 2 at 2.95 Å)", "Pd1": "2 P at 2.37 Å (180° apart), 4 Mg at 2.85 Å and 4 Pd at 2.91 Å", "Pd2": "3 P (2 at 2.35 and 1 at 2.50 Å), 4 Pd (2 at 2.75 and 2 at 2.84 Å) and 4 Mg (1 at 2.81, 2 at 3.05 and 1 at 3.06 Å)", "Pd3": "4 P (1 at 2.31, 1 at 2.40 and 2 at 2.56 Å), 3 Pd (2 at 2.77 and 1 at 2.80 Å) and 3 Mg (2 at 3.01 and 1 at 3.09 Å) [PdP₄ tetrahedron, uneven bonds, angles 101 to 112°]", "Pd4": "3 P (1 at 2.40 and 2 at 2.47 Å), 5 Pd (1 at 2.80, 2 at 2.84 and 2 at 2.91 Å) and 4 Mg (1 at 2.89, 1 at 3.02 and 2 at 3.05 Å)", "P1": "6 Pd at 2.37 to 2.56 Å and 3 Mg (1 at 2.82 and 2 at 2.86 Å)", "P2": "5 Pd at 2.31 to 2.50 Å and 4 Mg (2 at 2.95 and 2 at 3.02 Å)"}, "shortest_distances_of_other_pairs_Å": {"Mg–Mg": 3.97}, "lowest_mixture_of_other_formulas": [{"formula": "Mg2Pd5P2", "space_group": "P4/mmm", "share_of_atoms": 0.827, "formation_energy_eV_per_atom": -0.674, "structure_is_by_analogy": true}, {"formula": "PdP2", "space_group": "C2/c", "share_of_atoms": 0.122, "formation_energy_eV_per_atom": -0.497, "structure_is_from": "the Materials Project"}, {"formula": "Mg3P2", "space_group": "Ia-3", "share_of_atoms": 0.051, "formation_energy_eV_per_atom": -0.824, "structure_is_from": "the Materials Project"}], "energy_above_that_mixture_meV_per_atom": 64}, "structure": {"cell": {"a": 14.995, "b": 3.968, "c": 8.892, "beta": 124.33}, "sites": [["Mg", "2a", 0, 0, 0], ["Mg", "4i", 0.3351, 0, 0.3396], ["Pd", "2c", 0, 0, 0.5], ["Pd", "4i", 0.1745, 0, 0.4098], ["Pd", "4i", 0.2986, 0, 0.961], ["Pd", "4i", 0.4894, 0, 0.7294], ["P", "4i", 0.1073, 0, 0.8224], ["P", "4i", 0.3315, 0, 0.7365]], "relaxed_in": "r²SCAN", "before_relaxation": {"source": "a calculated one from the Alexandria database", "space_group": "C2/m", "cell": {"a": 15.11, "b": 4.026, "c": 8.872, "beta": 124.2}, "sites": [["Mg", "2a", 0, 0, 0], ["Mg", "4i", 0.336, 0, 0.3406], ["Pd", "2c", 0, 0, 0.5], ["Pd", "4i", 0.1741, 0, 0.4102], ["Pd", "4i", 0.2981, 0, 0.9609], ["Pd", "4i", 0.4901, 0, 0.7316], ["P", "4i", 0.1075, 0, 0.8255], ["P", "4i", 0.3314, 0, 0.7351]]}}, "notes_on_the_results": {"notes": ["Through its 6 P, Mg1 shares edges with 4 Mg and 10 Pd, and corners with 8 Mg (Mg–P–Mg 135 to 148°) and 12 Pd. Through its 4 P, Mg2 shares edges with 3 Mg and 5 Pd, and corners with 4 Mg (Mg–P–Mg 135 to 148°) and 12 Pd. Through its 2 to 4 P, each Pd shares edges with 0 to 5 Mg and 0 to 3 Pd, and corners with 3 to 8 Mg and 8 to 13 Pd (Pd–P–Pd 73 to 149°).", "No lower state came from starting with parallel spins."]}, "run_times": {"relaxation_and_ground_state": ["The learned potential PET-MAD, first guess at the structure, which DFT may not use (14 atoms): 33 s on 4 vCPUs (AMD EPYC).", "r²SCAN single point, 2 runs (14 atoms): 19 s (48 k-points, spin-polarised) and 25 s (144 k-points, light settings) on 4 vCPUs.", "r²SCAN single point, 3 runs (14 atoms): from 6 s to 10 s (both of those: 144 k-points, spin-polarised, light settings) on 16 vCPUs (AMD EPYC), summing to 24 s.", "r²SCAN relaxation (14 atoms, 200 k-points, 8 steps): 12 s on 16 vCPUs (AMD EPYC).", "r²SCAN single point with band energies (14 atoms, 240 k-points, bands at 315 k-points): 28 s on 16 vCPUs (Intel Xeon).", "Together these used 22 vCPU-minutes."]}}